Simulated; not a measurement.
{"material": "AgMg(110) on Mo-ended Mo₃Si(001) (A15 structure)", "family": "metal films on silicides and a germanide", "design": {"metal": "AgMg(110)", "substrate": "Mo3Si(001):Mo"}, "interface": "AgMg(110) on Mo-ended Mo₃Si(001) (A15 structure)", "metal_structure": "caesium chloride", "model": "A clean film on a clean face, at 0 K. It is strained to a common cell with at least six of its atoms to a layer, and never to a smaller one or a multiple of that, even where the two lattices match, so it usually meets the face at many different sites. The work of adhesion is the work to part them, or twice the metal's surface energy if that is less. The contact angle follows from it by the Young–Dupré equation.", "method": "r²SCAN+rVV10 with PAW at 450 eV, in the DFT code. The learned potential PET-MAD searched for the face's reconstruction and the film's placing, and DFT relaxed the lowest that it found, with the ceramic's lower half held and the film's outer layers rigid. There is no dipole correction. Each material's crystal and surface energy, and an insulator's band edges, were calculated once beforehand, and aren't among this design's timed runs.", "check_against_measurements": {"summary": "No measurement of wetting was found for these crystals, so the values are unchecked. On insulating oxides and halides, the same method's changes were 0.73 J/m² off, against 0.84 for predicting none.", "properties": {}}, "warnings": ["This face's ending names its highest atoms, or an ionic crystal's highest cation, which needn't make up its whole outer plane.", "The film is perfectly ordered, and none of its elements is let gather at a face. Its contact angle is only formal."], "caution": "Some of these results are doubtful; see the notes after them.", "work_of_adhesion_J_per_m2": 2.18, "work_to_part_J_per_m2": 2.58, "work_to_part_before_sides_relax_J_per_m2": 3.5, "work_to_part_by_PET_MAD_J_per_m2": 2.08, "given_back_as_sides_relax_J_per_m2": {"film": 0.87, "ceramic": 0.05}, "contact_angle_degrees": 0, "metal_surface_energy_J_per_m2": 1.09, "ceramic_surface_energy_mean_of_both_faces_J_per_m2": 3.13, "first_layer_above_highest_ceramic_atom_angstrom": 1.43, "first_layer_to_nearest_ceramic_atom": {"Ag–Mo": {"least_angstrom": 2.73, "mean_angstrom": 2.81, "film_atoms": 3, "film_atoms_near_the_least": 3, "near_means_within_angstrom": 0.35}, "Ag–Si": {"least_angstrom": 2.66, "mean_angstrom": 3.18, "film_atoms": 3, "film_atoms_near_the_least": 2, "near_means_within_angstrom": 0.35}, "Mg–Mo": {"least_angstrom": 2.79, "mean_angstrom": 2.85, "film_atoms": 3, "film_atoms_near_the_least": 3, "near_means_within_angstrom": 0.35}, "Mg–Si": {"least_angstrom": 2.84, "mean_angstrom": 3.31, "film_atoms": 3, "film_atoms_near_the_least": 2, "near_means_within_angstrom": 0.35}}, "in_the_top_angstrom_of_a_cell_of_the_bare_face": "1 Mo and 1 Si", "area_angstrom2": 47.5, "film_principal_strains": [0.0483, -0.0116], "angle_as_laid_between_film_shortest_in_plane_bond_and_face_shortest_repeat_degrees": 33.7, "k_mesh": [5, 3, 1], "crystals": ["Mo₃Si is indexed in Pm-3n, with a = 4.874 Å, as DFT relaxed it. It started from the Crystallography Open Database's entry 1539541, which PET-MAD relaxed first.", "AgMg is indexed in Pm-3m, with a = 3.288 Å, as DFT relaxed it. It started from the Crystallography Open Database's entry 1509456, which PET-MAD relaxed first."], "structure_relaxed_by_PET_MAD": {"cell_angstrom": [[4.874, 0.0, 0.0], [0.0, 9.748, 0.0], [0.0, 0.0, 27.953]], "elements": ["Mo", "Mo", "Mo", "Mo", "Si", "Si", "Mo", "Mo", "Mo", "Mo", "Mo", "Mo", "Si", "Si", "Mo", "Mo", "Mo", "Mo", "Mo", "Mo", "Si", "Si", "Mo", "Mo", "Mo", "Mo", "Mo", "Mo", "Si", "Si", "Mo", "Mo", "Mg", "Mg", "Mg", "Ag", "Ag", "Ag", "Mg", "Mg", "Mg", "Ag", "Ag", "Ag", "Mg", "Mg", "Mg", "Ag", "Ag", "Ag", "Mg", "Mg", "Mg", "Ag", "Ag", "Ag"], "positions_angstrom": [[1.236, 9.747, 5.65], [1.236, 4.873, 5.65], [3.637, 0.001, 5.65], [3.637, 4.875, 5.65], [2.436, 2.437, 5.5], [2.436, 7.311, 5.5], [4.874, 2.437, 6.526], [4.874, 7.311, 6.526], [2.437, 3.648, 7.917], [2.437, 8.522, 7.917], [2.437, 1.226, 7.917], [2.437, 6.1, 7.917], [4.874, 9.748, 7.918], [4.874, 4.874, 7.918], [0.0, 2.437, 9.074], [0.0, 7.311, 9.074], [1.219, 0.004, 10.334], [1.219, 4.87, 10.335], [3.658, -0.0, 10.342], [3.658, 4.872, 10.343], [2.445, 2.439, 10.363], [2.432, 7.314, 10.354], [4.892, 2.437, 11.563], [4.862, 7.311, 11.576], [2.44, 3.664, 12.768], [2.411, 8.533, 12.756], [2.445, 1.205, 12.767], [2.413, 6.084, 12.756], [4.894, 0.01, 12.794], [4.892, 4.87, 12.795], [0.091, 2.442, 13.911], [-0.043, 7.314, 13.93], [6.086, 4.564, 15.532], [7.114, 7.315, 15.546], [6.084, 10.064, 15.534], [3.67, 5.059, 15.208], [3.67, 9.57, 15.204], [2.769, 12.188, 15.512], [4.06, 4.014, 17.778], [4.491, 7.312, 17.415], [4.058, 10.614, 17.776], [6.831, 5.783, 17.908], [6.833, 8.842, 17.907], [6.375, 12.189, 17.915], [6.531, 4.064, 20.129], [6.531, 7.314, 20.129], [6.531, 10.563, 20.129], [4.094, 5.689, 20.129], [4.094, 8.939, 20.129], [4.094, 12.188, 20.129], [4.094, 4.064, 22.454], [4.094, 7.314, 22.454], [4.094, 10.563, 22.454], [6.531, 5.689, 22.454], [6.531, 8.939, 22.454], [6.531, 12.188, 22.454]]}, "structure_relaxed_by_DFT": {"cell_angstrom": [[4.874, 0.0, 0.0], [0.0, 9.748, 0.0], [0.0, 0.0, 27.953]], "elements": ["Mo", "Mo", "Mo", "Mo", "Si", "Si", "Mo", "Mo", "Mo", "Mo", "Mo", "Mo", "Si", "Si", "Mo", "Mo", "Mo", "Mo", "Mo", "Mo", "Si", "Si", "Mo", "Mo", "Mo", "Mo", "Mo", "Mo", "Si", "Si", "Mo", "Mo", "Mg", "Mg", "Mg", "Ag", "Ag", "Ag", "Mg", "Mg", "Mg", "Ag", "Ag", "Ag", "Mg", "Mg", "Mg", "Ag", "Ag", "Ag", "Mg", "Mg", "Mg", "Ag", "Ag", "Ag"], "positions_angstrom": [[1.236, 9.747, 5.65], [1.236, 4.873, 5.65], [3.637, 0.001, 5.65], [3.637, 4.875, 5.65], [2.436, 2.437, 5.5], [2.436, 7.311, 5.5], [4.874, 2.437, 6.526], [4.874, 7.311, 6.526], [2.437, 3.648, 7.917], [2.437, 8.522, 7.917], [2.437, 1.226, 7.917], [2.437, 6.1, 7.917], [4.874, 9.748, 7.918], [4.874, 4.874, 7.918], [0.0, 2.437, 9.074], [0.0, 7.311, 9.074], [1.215, -0.002, 10.35], [1.215, 4.875, 10.35], [3.661, 0.003, 10.354], [3.66, 4.87, 10.354], [2.441, 2.437, 10.341], [2.433, 7.311, 10.328], [4.888, 2.436, 11.57], [4.86, 7.31, 11.571], [2.438, 3.658, 12.752], [2.407, 8.532, 12.736], [2.439, 1.212, 12.751], [2.408, 6.086, 12.734], [4.893, 0.0, 12.822], [4.893, 4.872, 12.822], [0.051, 2.435, 13.91], [-0.045, 7.31, 13.916], [6.054, 4.625, 15.411], [7.134, 7.309, 15.48], [6.053, 9.992, 15.406], [3.631, 5.04, 15.159], [3.63, 9.577, 15.162], [2.686, 12.182, 15.469], [4.078, 4.005, 17.688], [4.512, 7.314, 17.291], [4.08, 10.623, 17.687], [6.847, 5.772, 17.84], [6.849, 8.855, 17.838], [6.375, 12.189, 17.869], [6.527, 4.065, 20.054], [6.527, 7.314, 20.054], [6.527, 10.563, 20.054], [4.09, 5.689, 20.054], [4.09, 8.939, 20.054], [4.09, 12.188, 20.054], [4.09, 4.065, 22.378], [4.09, 7.314, 22.378], [4.09, 10.563, 22.378], [6.527, 5.689, 22.378], [6.527, 8.939, 22.378], [6.527, 12.188, 22.378]]}, "work_of_adhesion_is_capped": "The calculated work to part is larger than the metal's own work of cohesion, so the work of adhesion is the latter. The work to part is the interface's, and a margin of under about 0.1 J/m² doesn't settle which would break first.", "notes_on_the_results": {"warnings": ["The first layer's atoms have moved sideways against one another by 0.8 Å in rms, so that layer has turned or rearranged under the rest of the film, and the results are for that structure. In PET-MAD this placing takes 2.08 J/m² to part, against a median of 2.04 for all 16."]}, "run_times": ["search of a film's placings with PET-MAD (56 atoms): 41 s on 16 vCPUs (Intel Xeon).", "r²SCAN+rVV10 relaxation of a slab, 5 runs (24 to 56 atoms): 30 to 235 s each on 16 vCPUs (AMD EPYC, Intel Xeon)."]}